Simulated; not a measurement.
{"series": "Wet etching by HCl, with 3 further water molecules: Ge–OH, with H or SiH₃ on the centre", "what_changes": "the number of SiH₃ groups on the centre", "about": "These values are gathered from the members' own records, and the series may have further members that aren't given here. A pair of members is compared in the methods that have both. The methods disagree on it if two put it in opposite orders, each by more than any stated margin, and it's otherwise too close to tell if one is within that margin. Signs are counted likewise. A percentage is null where the mean size is within the margin. Agreement between methods doesn't show that they're right.", "quantities": [{"quantity": "the free-energy barrier at 25 °C, in kJ/mol, as the largest rise from the separate reactants, their complex or an intermediate", "methods_and_checks": ["Each cluster is a free molecule, whose name gives the bond that breaks after a dash, or as atoms 1 and 2 of its SMILES, and one step's rate isn't a film's etch rate. The functionals' values are def2-TZVPD single points by PySCF 2.15.1, in SMD water unless another continuum is named, on B3LYP-D4's structures, which a learned potential proposed, and with B3LYP-D4's vibrations. Any CCSD(T) is Psi4 1.11's DLPNO, with MP2's correction to the basis limit and ωB97M-V's solvation. The separate reactants are the cluster alone, and the etchant with its waters, each at 1 mol/L but for water, which is pure. Every method's barrier is along the path whose top is the lowest found by ωB97M-V, though it may start from a minimum beside that path, and every method's highest free energy is on that same path, which needn't be the lowest by the other methods. These calculations missed their check against measurements. ωB97M-V's barriers are 13 kJ/mol (17%) off on average for molecules in water, and order 49 of 53 clearly different pairs rightly, but its differences are about as far off as the measured ones are large. Against films' etch rates it's 27 kJ/mol (30%) off for Si, Ge and their compounds, and 44 (54%) too low for metals' oxides. It orders only 24 of 35 clear pairs of films rightly, and wrongly makes nitride faster than silica in dilute HF, and Ge slower than Si in H₂O₂.", "The etchant's parts start together, and the cost of bringing them together from a dilute bath is left out."], "members": [{"member": "GeH₃–OH", "note": "Associative. Its zero leaves out the coming together of Cl⁻ and H₃O⁺ from a dilute bath, whose free energy is +22 kJ/mol by ωB97M-V at 1 mol/L, from three waters round each.", "ωB97M-V": 26.4, "PBE0-D3(BJ)": 25.8, "r²SCAN-D4": 24.8, "LC-ωPBE-D3(BJ)": 26.4, "CCSD(T)": 32.1, "ωB97M-V in C-PCM": 22.7}, {"member": "GeH₂(SiH₃)–OH", "note": "Associative. Its zero leaves out the coming together of Cl⁻ and H₃O⁺ from a dilute bath, whose free energy is +22 kJ/mol by ωB97M-V at 1 mol/L, from three waters round each.", "ωB97M-V": 23.6, "PBE0-D3(BJ)": 24.1, "r²SCAN-D4": 23.1, "LC-ωPBE-D3(BJ)": 23.5, "CCSD(T)": 30.7, "ωB97M-V in C-PCM": 22.1}, {"member": "GeH(SiH₃)₂–OH", "note": "Associative. Its zero leaves out the coming together of Cl⁻ and H₃O⁺ from a dilute bath, whose free energy is +22 kJ/mol by ωB97M-V at 1 mol/L, from three waters round each.", "ωB97M-V": 15.8, "PBE0-D3(BJ)": 18.1, "r²SCAN-D4": 17.6, "LC-ωPBE-D3(BJ)": 15.5, "ωB97M-V in C-PCM": 18.7}, {"member": "Ge(SiH₃)₃–OH", "note": "Associative. Its zero leaves out the coming together of Cl⁻ and H₃O⁺ from a dilute bath, whose free energy is +22 kJ/mol by ωB97M-V at 1 mol/L, from three waters round each.", "ωB97M-V": 17.5, "LC-ωPBE-D3(BJ)": 24.4, "ωB97M-V in C-PCM": 15.5}]}, {"quantity": "the path's highest free energy above the separate reactants at 25 °C, in kJ/mol", "methods_and_checks": ["Each cluster is a free molecule, whose name gives the bond that breaks after a dash, or as atoms 1 and 2 of its SMILES, and one step's rate isn't a film's etch rate. The functionals' values are def2-TZVPD single points by PySCF 2.15.1, in SMD water unless another continuum is named, on B3LYP-D4's structures, which a learned potential proposed, and with B3LYP-D4's vibrations. Any CCSD(T) is Psi4 1.11's DLPNO, with MP2's correction to the basis limit and ωB97M-V's solvation. The separate reactants are the cluster alone, and the etchant with its waters, each at 1 mol/L but for water, which is pure. Every method's barrier is along the path whose top is the lowest found by ωB97M-V, though it may start from a minimum beside that path, and every method's highest free energy is on that same path, which needn't be the lowest by the other methods. These calculations missed their check against measurements. ωB97M-V's barriers are 13 kJ/mol (17%) off on average for molecules in water, and order 49 of 53 clearly different pairs rightly, but its differences are about as far off as the measured ones are large. Against films' etch rates it's 27 kJ/mol (30%) off for Si, Ge and their compounds, and 44 (54%) too low for metals' oxides. It orders only 24 of 35 clear pairs of films rightly, and wrongly makes nitride faster than silica in dilute HF, and Ge slower than Si in H₂O₂.", "The etchant's parts start together, and the cost of bringing them together from a dilute bath is left out."], "members": [{"member": "GeH₃–OH", "ωB97M-V": 26.4, "PBE0-D3(BJ)": 25.8, "r²SCAN-D4": 24.8, "LC-ωPBE-D3(BJ)": 26.4, "CCSD(T)": 32.1, "ωB97M-V in C-PCM": 22.7}, {"member": "GeH₂(SiH₃)–OH", "ωB97M-V": 23.6, "PBE0-D3(BJ)": 24.1, "r²SCAN-D4": 23.1, "LC-ωPBE-D3(BJ)": 23.5, "CCSD(T)": 30.7, "ωB97M-V in C-PCM": 22.1}, {"member": "GeH(SiH₃)₂–OH", "ωB97M-V": 15.8, "PBE0-D3(BJ)": 18.1, "r²SCAN-D4": 17.6, "LC-ωPBE-D3(BJ)": 15.5, "ωB97M-V in C-PCM": 15.8}, {"member": "Ge(SiH₃)₃–OH", "ωB97M-V": 17.5, "LC-ωPBE-D3(BJ)": 24.4, "ωB97M-V in C-PCM": 15.5}]}, {"quantity": "the free energy of the whole reaction with the neutral reagent, between separate molecules with no explicit water at 25 °C, in kJ/mol", "methods_and_checks": ["Each cluster is a free molecule, whose name gives the bond that breaks after a dash, or as atoms 1 and 2 of its SMILES, and one step's rate isn't a film's etch rate. The functionals' values are def2-TZVPD single points by PySCF 2.15.1, in SMD water unless another continuum is named, on B3LYP-D4's structures, which a learned potential proposed, and with B3LYP-D4's vibrations. Any CCSD(T) is Psi4 1.11's DLPNO, with MP2's correction to the basis limit and ωB97M-V's solvation. The separate reactants are the cluster alone, and the etchant with its waters, each at 1 mol/L but for water, which is pure.", "Against eight measured equilibria, ωB97M-V's net reactions are 28 kJ/mol (109%) too favourable for the four in which HF replaces a borate's OH, and 6 (47%) off on average for the rest."], "members": [{"member": "GeH₃–OH", "ωB97M-V": -49.6, "PBE0-D3(BJ)": -53.8, "r²SCAN-D4": -48.7, "LC-ωPBE-D3(BJ)": -48.2, "CCSD(T)": -50.0, "ωB97M-V in C-PCM": -43.8}, {"member": "GeH₂(SiH₃)–OH", "ωB97M-V": -53.7, "PBE0-D3(BJ)": -58.0, "r²SCAN-D4": -52.8, "LC-ωPBE-D3(BJ)": -52.1, "CCSD(T)": -54.7, "ωB97M-V in C-PCM": -48.6}, {"member": "GeH(SiH₃)₂–OH", "ωB97M-V": -58.5, "PBE0-D3(BJ)": -61.7, "r²SCAN-D4": -55.8, "LC-ωPBE-D3(BJ)": -56.6, "CCSD(T)": -60.1, "ωB97M-V in C-PCM": -54.6}, {"member": "Ge(SiH₃)₃–OH", "ωB97M-V": -62.6, "PBE0-D3(BJ)": -66.0, "r²SCAN-D4": -59.9, "LC-ωPBE-D3(BJ)": -60.7, "CCSD(T)": -64.9, "ωB97M-V in C-PCM": -59.2}], "agreement": {"margin": 4.0, "all methods": {"on_each_member's_sign": {"agree": 4, "disagree": 0}, "on_each_pair's_order": {"agree": 4, "disagree": 0, "too_close_to_tell": 2}}, "PBE0-D3(BJ) against ωB97M-V": {"on_each_member's_sign": {"agree": 4, "disagree": 0}, "on_each_pair's_order": {"agree": 5, "disagree": 0, "too_close_to_tell": 1}, "mean_difference": -3.77, "mean_absolute_difference_as_percent_of_the_mean_size": 6.7, "mean_absolute_difference_in_changes_between_members_as_percent_of_their_mean_size": 9.4}, "r²SCAN-D4 against ωB97M-V": {"on_each_member's_sign": {"agree": 4, "disagree": 0}, "on_each_pair's_order": {"agree": 5, "disagree": 0, "too_close_to_tell": 1}, "mean_difference": 1.8, "mean_absolute_difference_as_percent_of_the_mean_size": 3.2, "mean_absolute_difference_in_changes_between_members_as_percent_of_their_mean_size": 16.4}, "LC-ωPBE-D3(BJ) against ωB97M-V": {"on_each_member's_sign": {"agree": 4, "disagree": 0}, "on_each_pair's_order": {"agree": 5, "disagree": 0, "too_close_to_tell": 1}, "mean_difference": 1.7, "mean_absolute_difference_as_percent_of_the_mean_size": 3.0, "mean_absolute_difference_in_changes_between_members_as_percent_of_their_mean_size": 4.1}, "CCSD(T) against ωB97M-V": {"on_each_member's_sign": {"agree": 4, "disagree": 0}, "on_each_pair's_order": {"agree": 6, "disagree": 0}, "mean_difference": -1.33, "mean_absolute_difference_as_percent_of_the_mean_size": 2.4, "mean_absolute_difference_in_changes_between_members_as_percent_of_their_mean_size": 14.4}, "ωB97M-V in C-PCM against ωB97M-V": {"on_each_member's_sign": {"agree": 4, "disagree": 0}, "on_each_pair's_order": {"agree": 6, "disagree": 0}, "mean_difference": 4.55, "mean_absolute_difference_as_percent_of_the_mean_size": 8.1, "mean_absolute_difference_in_changes_between_members_as_percent_of_their_mean_size": 19.2}}}]}